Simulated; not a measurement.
{"formula": "SrMgSbF", "space_group": "P4/nmm", "property": "point defect", "of": {"defect": "O on F's site"}, "method": {"name": "HSE06 supercell at one k-point, with the atoms held where r²SCAN left them after a search in PBEsol, and corrected for its size", "program": "VASP 6.6.1, with our DFT code for the band gap and the permittivities, and pydefect 0.10.1 for the correction"}, "notes": ["Charges from +1 to −1 were calculated, in a supercell of 48 atoms whose images lie 10.0 Å apart. There, at one mean-value k-point, away from Γ, VASP relaxed eight defect structures with PBEsol, and then, with r²SCAN, the best at each charge that the defect held. A relaxation stops, often at its first step in the second functional, once it is predicted to gain under 4 meV more in the first or 8 meV in the second, and that gain is counted. One that runs out of steps may have up to 50 meV left. The size correction (after Kumagai and Oba) uses a static permittivity of 14.8 to 15.7 by axis.", "Only the nearest neighbours are listed, so longer bonds may be left out.", "A shallow level's depth isn't the hybrid's own, since the model takes its mass and permittivity from the study in r²SCAN.", "The remaining notes are on the crystal's structure and ground state.", "The gap in r²SCAN is typically 20 to 30% too narrow, by our tests.", "With spin–orbit coupling a gap in r²SCAN is usually too narrow, so it needn't be nearer the real one than the gap without."], "caution": "Some of these results are doubtful; see the notes after them.", "structure": {"origin_choice": 2, "cell": {"a": 4.467, "c": 9.442}, "sites": [["Sr", "2c", 0.25, 0.25, 0.3725], ["Mg", "2a", 0.75, 0.25, 0], ["Sb", "2c", 0.25, 0.25, 0.8121], ["F", "2b", 0.75, 0.25, 0.5]], "relaxed_in": "r²SCAN", "starting_structure": "a calculated one from the Alexandria database"}, "values": {"host_band_gap_eV": 1.69, "stable_charges": [0, -1], "transition_levels": [{"charges": "0/-1", "above_valence_band_eV": 0.03, "below_conduction_band_eV": 1.65, "kind": "shallow acceptor"}]}, "ground_state": {"method": "r²SCAN", "program": "our DFT code", "energy_above_hull_meV_per_atom": 24, "magnetic_order": "none"}, "notes_on_the_results": {"notes": ["VASP then ran HSE06 on two of the defect's structures and on the perfect cell, with the atoms held. Those are the states that were stable in r²SCAN or might become so, and the hybrid hasn't tested any other charge. The valence-band top is the perfect cell's highest level, moved by r²SCAN's step from its k-point to the true top, and the gap of 1.7 eV is HSE06's by our DFT code. These values leave out spin–orbit coupling, which narrows the ground state's gap by 0.17 eV.", "As the Fermi level rises through the gap, the defect's charge goes from 0 to −1. (0/−1) is shallow: no deeper state of its hole was found, and a hydrogen-like model with a calculated band mass of 0.55 free-electron masses binds it by roughly 0.033 eV. No positive state was found to be stable in the gap.", "Counting from the valence-band top, the study from r²SCAN's energies, in the same gap, has (0/−1) shallow, about 0.033 eV from the valence-band top by a hydrogen-like model.", "At a charge of −1, it has 4 Sr at 2.38 Å, where F had 4 Sr at 2.54 Å.", "In HSE06 some of the charge is in a band at a charge of 0, so that state is left out.", "These further numbers aren't settled. A state at a charge of 0 isn't counted, since some of the charge is in a band. If it is counted, then by HSE06's own states, at 0 and −1, (0/−1) lies 0.19 eV above the valence-band top. The energy of so spread a hole depends on the cell. At its one k-point, the perfect crystal's highest filled level lies 0.06 eV below the valence-band top, and the hole gains up to 0.12 eV by exchange with itself."], "on_the_method": {"known_error": "Only two deep acceptors' levels were checked, which were 0.06 and 0.13 eV deeper than measured."}}, "run_times": {"this_property": ["Our DFT code, HSE06 single point with band energies (8 atoms, 75 k-points, bands at 3 k-points): 37 s on 16 vCPUs (AMD EPYC).", "Our DFT code, r²SCAN single point with band energies (8 atoms, 147 k-points, bands at 4 k-points): 7 s on 4 vCPUs (AMD EPYC).", "Our DFT code, r²SCAN DFPT Γ-point phonons, permittivity and Born charges with their ground state (8 atoms, 72 k-points, 200-point k-mesh for the density and further k-points of its own for the field's response): 53 s on 16 vCPUs (AMD EPYC).", "pydefect, finite-size charge corrections, 8 runs: 2 to 3 s each on 4 vCPUs, summing to 19 s.", "Its runs, timed or not, include those on the perfect crystal, and the semilocal search for the defect's structures."]}}